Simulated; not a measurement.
{"formula": "La3Sn4", "space_group": "Cmcm", "property": "electric field gradients and quadrupole couplings", "method": {"name": "r²SCAN", "program": "dft", "known_error": "In our tests on 74 crystals, 83 quadrupole couplings of various elements lay typically 10% from the measured ones, and within 25% four times in five, though small ones can be far off."}, "notes": ["The gradients are for atoms at rest. Vzz is the tensor's principal value of largest size. A coupling is the size of eQVzz/h, for the isotope's tabulated quadrupole moment Q (Stone, IAEA, INDC(NDS)-0833, 2021). A site's number counts its element's sites in the structure's order.", "Spin–orbit coupling is left out, which can move the gradients at and beside Sn. In our tests it moved some heavy elements' by next to nothing, and Bi's in Bi₂Se₃ by over half."], "caution": "Some of these results are doubtful; see the notes after them.", "structure": {"cell": {"a": 4.578, "b": 11.982, "c": 15.995}, "sites": [["La", "4c", 0, 0.0447, 0.25], ["La", "8f", 0, 0.3288, 0.097], ["Sn", "4a", 0, 0, 0], ["Sn", "4c", 0, 0.7737, 0.25], ["Sn", "8f", 0, 0.3829, 0.6077]], "relaxed_in": "r²SCAN", "starting_structure": "a calculated one from the Materials Project"}, "values": {"sites": {"La1": {"Vzz_1e21_V_per_m2": 2.33, "asymmetry": 0.23, "Vzz_axis": "along c", "isotope": "139La", "quadrupole_coupling_size_MHz": 11.6, "highest_NQR_line_MHz": 2.47}, "La2": {"Vzz_1e21_V_per_m2": 3.56, "asymmetry": 0.12, "Vzz_axis": "at 65° to its shortest bond (to Sn)", "isotope": "139La", "quadrupole_coupling_size_MHz": 17.7, "highest_NQR_line_MHz": 3.8}, "Sn1": {"Vzz_1e21_V_per_m2": -29.4, "asymmetry": 0.76}, "Sn2": {"Vzz_1e21_V_per_m2": -10.1, "asymmetry": 0.59}, "Sn3": {"Vzz_1e21_V_per_m2": -20.4, "asymmetry": 0.98}}}, "ground_state": {"method": "r²SCAN", "program": "dft", "energy_above_hull_meV_per_atom": 0, "magnetic_order": "none"}, "notes_on_the_results": {"notes": ["At Sn1, Sn2 and Sn3, a coarser mesh of k-points may change the gradient by up to a quarter, or by 0.04 × 10²¹ V/m² where it is small.", "Where the asymmetry is near 1, Vzz's sign and axis say little."]}, "run_times": {"this_property": ["r²SCAN single point with electric field gradients, 2 runs (14 atoms): 12 s (216 k-points) and 23 s (480 k-points) on 16 vCPUs."]}}